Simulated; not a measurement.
{"step": "Al(Me-amd)(C2H5)* → Al(Me-amd)* + C2H5*", "abbreviations": {"Me-amd": "N,N'-dimethylacetamidinate, C4H9N2"}, "face": "IrAl(110)", "about": "Part of a network of reactions for the thermal atomic layer deposition of IrAl on itself. The slab was cut from the crystal at rev-vdW-DF2's lattice (a = 3.006 Å), and is 6.5 Å thick, with its lowest 50% of atoms held and Al and Ir outermost. In rev-vdW-DF2 it had the lowest surface energy, by only 1 to 3%, of 8 endings of 5 low-index faces that aren't polar, each in its smallest cell, at chemical potentials midway between those of the film's equilibria with its two neighbouring solids. In rev-vdW-DF2's tests of this slab with Cl, CO and an adatom, a finer k-mesh than the energies' moved an energy of adsorption by up to 0.04 eV (2.2%), a wider cell (where the site was the same) by 0.02 eV (1.0%), and more held layers by 0.08 eV (4.1%), where the percentages are of those energies' mean size.", "method": "Plane-wave PAW DFT in our DFT code. rev-vdW-DF2 made the structures and vibrations, from starts that learned potentials proposed, and r²SCAN+rVV10, optB88-vdW and RPBE are single points on those structures. optB88-vdW is close kin to rev-vdW-DF2, so their agreement shows little, and RPBE has no dispersion, so it binds large fragments too weakly. A star marks what is adsorbed. Each fragment is alone in its cell on a clean face, where a film that grows is crowded and rough. Energies are electronic, with no zero-point energy unless they say so. The slab is Al32Ir32, with its lowest 32 atoms held, in a cell of 1.02 nm² by 25 Å, with a dipole correction. Its k-mesh is 2×2 shifted for structures and 3×3 for energies, which are extrapolated from a Gaussian smearing of 0.2 eV. Each energy had a search for lower electronic states. rev-vdW-DF2's also tested for a magnet, and the other methods have spin only where it found one. Wavenumbers are with the slab held still, so by the reduced mass the stretch of a bond to one of its atoms is too low, by up to about half where that atom is much the lighter. Reactants and products are each at their lowest found, and apart, from runs that aren't among those timed here. Atoms count as bonded within 1.22 times the sum of their covalent radii plus 0.1 Å, and hollows of different stacking aren't told apart.", "search": "The learned potential PET-MAD began 18 scans and 40 guesses with the bonds half made, and refined the lowest, which it also tried at 24 other places. Another learned potential climbed from 32 copies of the lowest tops. DFT tried 2 of the lowest paths, and a lower one may exist. Moves between sites and conformers are taken to be faster than the step. One calculator jumped between all these structures, which is the likely cause of any warning on its trajectory's energy.", "known_errors": ["Against 15 barriers of small molecules on Ru, Rh, Ir and NiAl, derived from measurements (three are those of functionals that match molecular beams, one of them RPBE), the mean absolute error was 0.41 eV (46% of the mean size) in rev-vdW-DF2, 0.50 (55%) in r²SCAN+rVV10, 0.35 (39%) in optB88-vdW and 0.16 (18%) in RPBE. On average rev-vdW-DF2 put the 7 from the gas 0.56 eV (77%) too low, the 5 splittings on the surface 0.29 eV (31%) too low and the 3 recombinations 0.28 eV (22%) too high. In rev-vdW-DF2, 29 differences between them of over 0.2 eV (0.87 on average) were 58% off, and 86% had the right sign. So rev-vdW-DF2 missed our pass mark (0.2 eV and 25%, with differences under 50% off and 85% right in sign). RPBE met it. Trends between faces are barely tested. No measured case had a halogen, a precursor or a large ligand, or was on Mo or a silicide.", "In all 26 whole reactions that were checked against tabulated enthalpies (of metal halides, carbonyls and RuO₄), all four methods put the way from the gaseous precursor to the film too far uphill, by a mean 1.6 to 1.9 eV a molecule (47% to 57% of the mean size). Their spread doesn't show this error, and how it's shared among the steps is unknown.", "A random 162 steps were searched again on PET-MAD alone, about three times as hard and from another seed. In rev-vdW-DF2 its top was over 0.1 eV lower (about 14% of a typical barrier) in 24, and that much higher in 11. Only 10 of the lower ones were converged saddles that lead to the products, and those were at most 0.5 eV lower.", "As a test of the program alone, VASP made r²SCAN+rVV10 single points on the same structures for 1099 steps of smaller fragments without spin. Its barriers differed from our DFT code's by a mean 0.004 eV (0.6% of their mean size), and by at most 0.03."], "outcome": "The top is a saddle that was converged on DFT's forces, with a negative curvature along its mode. DFT relaxations from its two sides gave the structures before and after it. Those could stop at 0.05 eV/Å, so either may be a shelf and no true minimum.", "top_above_the_reactants_eV": {"r²SCAN+rVV10": 0.47, "RPBE": -0.13}, "reaction_energy_eV": {"rev-vdW-DF2": -0.22, "r²SCAN+rVV10": -0.19, "optB88-vdW": -0.2, "RPBE": -0.88, "range": "0.69 eV, 185% of their mean size (0.03 eV without RPBE)", "signs": "agree"}, "rates": {"about": "By transition-state theory, at kT/h over the highest in free energy of the top and the two sides, with no tunnelling, diffusion or count of equivalent paths. Where two fragments meet, a constant is per site, and is to be multiplied by both coverages. The adsorbate's atoms vibrate harmonically on a rigid slab, with imaginary modes and those under 50 cm⁻¹ raised to that, which understates the entropy of what is loosely bound.", "°C": [200, 300, 400], "forward": {"rev-vdW-DF2_zero_point_change_to_the_top_eV": -0.04, "rev-vdW-DF2_prefactor_over_the_top_at_300_°C_per_s": "2.6e+14", "log10_rate_constant_per_s": {"rev-vdW-DF2": [10.4, 11.2, 11.7], "r²SCAN+rVV10": [9.8, 10.7, 11.3], "optB88-vdW": [10.4, 11.2, 11.7], "RPBE": [13.0, 13.1, 13.1], "range": [3.2, 2.4, 1.8], "range_without_RPBE": [0.6, 0.5, 0.4]}}, "backward": {"rev-vdW-DF2_zero_point_change_to_the_top_eV": -0.01, "rev-vdW-DF2_prefactor_over_the_top_at_300_°C_per_s": "3.9e+11", "log10_rate_constant_per_s": {"rev-vdW-DF2": [4.9, 6.1, 6.9], "r²SCAN+rVV10": [4.7, 5.9, 6.7], "optB88-vdW": [5.2, 6.3, 7.1], "RPBE": [0.5, 2.2, 3.4], "range": [4.7, 4.1, 3.7], "range_without_RPBE": [0.5, 0.4, 0.4]}}}, "in_rev-vdW-DF2": {"apart": {"Al(Me-amd)(C2H5)*": "Al to 2 Al and 2 Ir; N to 1 Al; N to 1 Ir", "Al(Me-amd)*": "Al to 2 Al and 2 Ir", "C2H5*": "C to 1 Ir"}, "along_the_path": {"before": {"eV_against_the_top_on_the_structures_mesh": -0.22, "parting_Al1–C2_Å": 2.4, "bonded": "Al to 2 Al and 2 Ir; C to 1 Ir"}, "top": {"eV_against_the_top_on_the_structures_mesh": 0.0, "parting_Al1–C2_Å": 2.92, "bonded": "Al to 1 Ir; C to 1 Ir"}, "after": {"eV_against_the_top_on_the_structures_mesh": -0.68, "parting_Al1–C2_Å": 4.68, "bonded": "Al to 2 Al and 2 Ir; C to 1 Ir"}}, "at_the_top": {"bonds_to_the_slab_Å": {"Al1–Ir(s)": [2.31], "C2–Ir(s)": [2.19]}, "own_bonds_Å": {"C2–C5": 1.53, "Al1–N13": 1.92, "C9–N13": 1.45, "Al1–C14": 2.34, "N13–C14": 1.34, "C14–C15": 1.49, "Al1–N19": 1.91, "C14–N19": 1.34, "N19–C20": 1.45}, "bader_charge_e": 0.99, "bader_charges_e": {"Al1": 2.13, "C2": -0.14, "C5": 0.02, "C9": 0.36, "N13": -1.37, "C14": 0.98, "C15": 0.02, "N19": -1.37, "C20": 0.37}, "work_function_eV": {"clean": 5.22, "with_it": 3.11}, "d_band_centre_of_the_bonded_atoms_when_clean_eV": -1.69, "largest_move_of_a_slab_atom_Å": 0.22, "wavenumbers_cm-1": "41i 32 35 50 63 70 91 110 116 123 138 153 162 201 211 234 262 275 303 326 422 532 557 588 596 629 802 898 932 951 984 1011 1062 1089 1108 1129 1140 1161 1195 1259 1346 1349 1385 1404 1414 1420 1424 1430 1431 1440 1444 1446 1450 1497 1511 2795 2878 2895 2902 2931 2939 2944 2952 2959 2969 2994 3003 3010 3058", "structure_Å": "Al1 0.00 0.00 2.09; C2 1.76 2.33 2.15; H3 1.74 3.41 2.36; H4 0.82 1.98 2.64; C5 2.96 1.73 2.90; H6 3.89 2.26 2.63; H7 2.83 1.84 4.00; H8 3.12 0.67 2.69; C9 -2.28 1.29 3.95; H10 -2.75 1.69 3.04; H11 -3.00 0.62 4.45; H12 -2.07 2.14 4.63; N13 -1.06 0.59 3.58; C14 -0.27 -0.10 4.41; C15 -0.53 -0.24 5.87; H16 -0.69 0.75 6.32; H17 -1.45 -0.82 6.04; H18 0.30 -0.74 6.38; N19 0.74 -0.65 3.73; C20 1.77 -1.50 4.28; H21 2.38 -1.89 3.46; H22 1.36 -2.36 4.83; H23 2.45 -0.94 4.96; Ir(s) -0.09 -0.40 -0.18; Ir(s) 1.69 2.11 -0.03"}}, "notes": ["In RPBE the top lies below the reactants or the products, so the barrier is only the rise to the higher of those."], "run_times": ["a search for a fragment's poses with the learned potential PET-MAD (87 atoms): 917 s on 16 vCPUs (Intel Xeon).", "a search for a step's saddles with the learned potential PET-MAD (87 atoms): 1,401 s on 16 vCPUs (AMD EPYC).", "rev-vdW-DF2 search for a saddle and its ends in our DFT code, with the learned potential PET-MAD choosing the steps, 2 runs (87 atoms): 435 to 835 s each on 16 vCPUs (Intel Xeon).", "rev-vdW-DF2 relaxation of a slab in our DFT code (64 atoms): 18 s on 16 vCPUs (AMD EPYC).", "rev-vdW-DF2 single point on a slab in our DFT code, with a search for lower electronic states, 3 runs (64 to 87 atoms): 13 to 362 s each on 16 vCPUs (AMD EPYC, Intel Xeon).", "r²SCAN+rVV10 single point on a slab in our DFT code, with a search for lower electronic states, 2 runs (64 to 87 atoms): 79 to 318 s each on 16 vCPUs (AMD EPYC, Intel Xeon).", "optB88-vdW single point on a slab in our DFT code, with a search for lower electronic states, 2 runs (64 to 87 atoms): 30 to 56 s each on 16 vCPUs (AMD EPYC, Intel Xeon).", "RPBE single point on a slab in our DFT code, with a search for lower electronic states, 2 runs (64 to 87 atoms): 19 to 20 s each on 16 vCPUs (AMD EPYC).", "searches for saddles and their ends with a learned potential, and not DFT (87 atoms): 22 s on one shared H100.", "rev-vdW-DF2 force constants of an adsorbate by finite differences in our DFT code, 4 runs (87 atoms): 326 to 1,807 s each on 16 vCPUs (AMD EPYC, Intel Xeon)."]}